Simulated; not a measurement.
{"formula": "Zn(HSeO3)2·2H2O", "space_group": "P2_1/c", "property": "orbital make-up of the electronic states", "method": {"name": "r²SCAN+rVV10, with Löwdin's projections of the states", "program": "our DFT code", "known_error": "In our tests on 61 crystals, our DFT code and VASP agreed within 0.05 eV on a centre and 1 point on a share nine times in ten, but another choice of orbitals often changes a share by 10 to 60% of itself, and typically moves a centre by 0.1 eV, or by 0.3 for an early metal's d and 0.7 for a metal's p."}, "notes": ["Our DFT code projects the states on free atoms' orbitals, made orthogonal by Löwdin's method, and our own script averages over energy, so counts and shares are approximate.", "A shell's centre is the mean energy of the middle 80% of its filled states, over all its element's atoms, and its marks are the means around their 10% and 90% points. Its count includes its share of the bonds, so a formally empty shell has one too.", "What a shell has below the lowest energy that is counted, as in the 2s bands of N, O and F, is left out, so its count can be short.", "In our tests against measurement (in arXiv:1505.05245 and arXiv:2007.11150), r²SCAN put the d states of Zn and Cd 1.6 to 3.2 eV too high.", "Energies are from the valence-band top, and states are counted down to −12 eV, or −17 for Zn 3d. A shell may have gaps between its marks, so its centre is a mean and needn't be a level. Weight in a distant band can pull a mark far out, and the centre too.", "The shares of the highest filled and the lowest empty state are means over any states that are degenerate with them. Those within 0.3 eV can differ, since a flatter band nearby can outweigh that state.", "The rest of the states lies in shells that aren't named, such as most elements' outer s, or in no orbital, as between the atoms. Most metals' empty p shells aren't projected on, so their neighbours' counts and shares take in part of that weight.", "These states are calculated without spin–orbit coupling, which would split Se 4p.", "The remaining notes are on the crystal's structure and ground state.", "The gap in r²SCAN+rVV10 is typically 20 to 30% too narrow, by our tests."], "values": {"filled_shells": {"Zn 3d": {"electrons_per_atom": 10.0, "centre_eV": -3.62, "lower_mark_eV": -5.0, "upper_mark_eV": -1.6}, "H 1s": {"electrons_per_atom": 0.4, "centre_eV": -6.86, "lower_mark_eV": -8.6, "upper_mark_eV": -3.6}, "Se 4p": {"electrons_per_atom": 2.1, "centre_eV": -4.73, "lower_mark_eV": -7.2, "upper_mark_eV": -1.2}, "O 2p": {"electrons_per_atom": 5.0, "centre_eV": -3.13, "lower_mark_eV": -7.2, "upper_mark_eV": -0.6}}, "shares_within_0.3_eV_of_the_valence_band_top_percent": {"O 2p": 74, "Zn 3d": 11, "Se 4p": 6, "H 1s": 1, "the rest": 8}, "shares_within_0.3_eV_of_the_conduction_band_bottom_percent": {"Se 4p": 53, "O 2p": 28, "H 1s": 3, "the rest": 16}, "shares_of_the_highest_filled_state_percent": {"O 2p": 75, "Zn 3d": 13, "Se 4p": 5, "the rest": 7}, "shares_of_the_lowest_empty_state_percent": {"Se 4p": 54, "O 2p": 28, "H 1s": 3, "the rest": 15}}, "structure": {"cell": {"a": 7.065, "b": 6.8, "c": 8.376, "beta": 120.75}, "sites": [["Zn", "2a", 0, 0, 0], ["H", "4e", 0.1121, 0.2152, 0.3725], ["H", "4e", 0.2028, 0.1602, 0.5825], ["H", "4e", 0.495, 0.5279, 0.2634], ["Se", "4e", 0.3344, 0.7354, 0.3899], ["O", "4e", 0.0811, 0.679, 0.3454], ["O", "4e", 0.1963, 0.2332, 0.0016], ["O", "4e", 0.2891, 0.5682, 0.7534], ["O", "4e", 0.3455, 0.5441, 0.2455]], "relaxed_in": "r²SCAN+rVV10", "starting_structure": "a measured one from the Crystallography Open Database"}, "ground_state": {"method": "r²SCAN+rVV10", "program": "our DFT code", "energy_above_hull_meV_per_atom": 0, "magnetic_order": "none"}, "notes_on_the_results": {"notes": ["The remaining notes are on the crystal's structure and ground state.", "Its volume ends 5% smaller than in the measured structure from which it began. The calculation leaves out thermal and zero-point expansion."]}, "run_times": {"this_property": ["Our DFT code, r²SCAN+rVV10 single point with density of states (34 atoms, 4×4×4 k-mesh, 576-point k-mesh for the density of states): 58 s on 16 vCPUs (AMD EPYC)."]}}